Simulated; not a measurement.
{"formula": "Ca2MnNbO6", "space_group": "P2_1/c", "property": "band gap", "method": {"name": "HSE06, without phonons or spin–orbit coupling", "program": "dft", "known_error": "In our tests on 44 magnetic insulators of 3d metals, HSE06 missed the measured gap, mostly an edge of absorption, by 0.7 eV on average, and was usually too wide."}, "notes": ["Whether the gap is direct is judged in the zone of the magnetic cell, which is twice as large as the crystal's primitive cell and folds its bands.", "HSE06 can hold up moments and open a false gap in a compound that is really a metal, as many with one d electron or a mixed valence are.", "The remaining notes are on the crystal's structure and ground state.", "r²SCAN+U can choose the wrong magnetic order, or give one to a crystal that really has none."], "values": {"band_gap_eV": 1.72, "gap_type": "indirect", "least_direct_gap_eV": 2.34, "sizes_of_the_largest_moments_within_atomic_spheres_μB": {"Mn": 3.29}}, "structure": {"cell": {"a": 5.481, "b": 5.642, "c": 9.29, "beta": 125.74}, "sites": [["Ca", "4e", 0.2592, 0.0517, 0.7498], ["Mn", "2a", 0, 0, 0], ["Nb", "2d", 0.5, 0, 0.5], ["O", "4e", 0.1553, 0.0274, 0.2427], ["O", "4e", 0.254, 0.6952, 0.0457], ["O", "4e", 0.3516, 0.2104, 0.0462]], "relaxed_in": "r²SCAN+U (U = 1.7 eV on Mn)", "starting_structure": "a calculated one from the Alexandria database"}, "ground_state": {"method": "r²SCAN+U", "program": "dft", "energy_above_hull_meV_per_atom": 7, "band_gap_eV": 0.38, "magnetic_order": "antiferromagnetic"}, "run_times": {"this_property": ["HSE06 single point with band energies (40 atoms, 16 k-points, bands at 1 k-point, spin-polarised): 94 s on 32 vCPUs (AMD EPYC)."]}}